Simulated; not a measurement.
{"formula": "Sn3GeS4", "space_group": "Pm", "property": "effective masses", "method": {"name": "r²SCAN+rVV10 without spin–orbit coupling or phonons, as the bare bands' conductivity masses, averaged over each edge's carriers at 300 K", "program": "The DFT code and BoltzTraP2 26.3.1", "known_error": "In our tests against HSE06 with spin–orbit coupling, r²SCAN's mean masses were 8% off for the electrons of 12 semiconductors and 13% off for the holes of nine, which were mostly too light."}, "notes": ["The layers lie in the ab plane.", "A carrier's mass is the harmonic mean over directions.", "The distance to the next band is the least at one k-point, among the states within 0.1 eV of the edge.", "Spin–orbit coupling on its heavy atoms can change the masses markedly.", "Coordinates of k are in the reciprocal axes of the conventional cell."], "caution": "The crystal's structure or ground state is in some doubt; see the notes after the results.", "values": {"electron_mass_mₑ": 0.33, "electron_masses_by_direction_mₑ": {"at 11° from c": 0.6, "across that direction": 0.27}, "electron_mass_within_layers_mₑ": 0.27, "electron_density_of_states_mass_mₑ": 0.56, "effective_density_of_conduction_states_at_300_K_per_cm3": 1.1e+19, "conduction_bottom_at": "near k = (0, 0.33, 0)", "distance_to_the_next_conduction_band_eV": 0.62, "hole_mass_mₑ": 0.53, "hole_masses_by_direction_mₑ": {"along b": 0.31, "at 7° from a": 0.48, "at 7° from the normal to the ab plane": 2.7}, "hole_mass_within_layers_mₑ": 0.38, "hole_density_of_states_mass_mₑ": 0.94, "effective_density_of_valence_states_at_300_K_per_cm3": 2.3e+19, "valence_top_at": "near k = (0.46, 0, 0.29)", "distance_to_the_next_valence_band_eV": 0.28}, "structure": {"cell": {"a": 4.446, "b": 3.87, "c": 11.003, "beta": 90.12}, "sites": [["Sn", "1a", 0, 0, 0], ["Sn", "1a", 0.2444, 0, 0.4868], ["Sn", "1b", 0.4963, 0.5, 0.7304], ["Ge", "1b", 0.7311, 0.5, 0.2333], ["S", "1a", 0.3857, 0, 0.2534], ["S", "1a", 0.8876, 0, 0.7606], ["S", "1b", 0.3904, 0.5, 0.9632], ["S", "1b", 0.8531, 0.5, 0.4478]], "relaxed_in": "r²SCAN+rVV10", "starting_structure": "a calculated one from the Open Quantum Materials Database"}, "ground_state": {"method": "r²SCAN+rVV10", "program": "dft", "energy_above_hull_meV_per_atom": 15, "magnetic_order": "none"}, "notes_on_the_results": {"notes": ["The remaining notes are on the crystal's structure and ground state.", "At its size, the gap in r²SCAN+rVV10 is typically 20 to 40% too narrow, by our tests, and can be under half the real one."]}, "run_times": {"this_property": ["r²SCAN+rVV10 single point with band energies, 2 runs (8 atoms, 50 k-points): 7 s (bands at 1 k-point) and 21 s (bands at 86 k-points) on 4 vCPUs (AMD EPYC).", "r²SCAN+rVV10 single point with band energies, 4 runs (8 atoms, 50 k-points): from 12 s to 17 s (both of those: bands at 320 k-points) on 16 vCPUs (AMD EPYC), summing to 57 s.", "BoltzTraP2, band interpolation and Boltzmann transport (8 atoms, 4 bands, 566 irreducible k-points): 6 s on 4 vCPUs (AMD EPYC).", "Together these used 17 vCPU-minutes."]}}